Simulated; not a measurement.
{"formula": "CaPdCuGe2", "space_group": "I-4m2", "property": "electric field gradients and quadrupole couplings", "method": {"name": "r²SCAN", "program": "our DFT code", "known_error": "In our tests on 74 crystals, 83 quadrupole couplings of various elements lay typically 10% from the measured ones, and within 25% four times in five, though small ones can be far off."}, "notes": ["The gradients are for atoms at rest. Vzz is the tensor's principal value of largest size. A coupling is the size of eQVzz/h, for the isotope's tabulated quadrupole moment Q (Stone, IAEA, INDC(NDS)-0833, 2021).", "The gradient at Pd is what is left of large parts that cancel. In our repeats of gradients over 0.3 × 10²¹ V/m² that passed our other checks, our DFT code's and VASP's sizes differed by over a quarter at 3 of 36 sites of Pd and 12 of 55 of Pt."], "caution": "Some of these results are doubtful; see the notes after them.", "structure": {"cell": {"a": 4.216, "c": 10.175}, "sites": [["Ca", "2a", 0, 0, 0], ["Pd", "2c", 0, 0.5, 0.25], ["Cu", "2d", 0, 0.5, 0.75], ["Ge", "4e", 0, 0, 0.3772]], "relaxed_in": "r²SCAN", "starting_structure": "a calculated one from the Alexandria database"}, "values": {"sites": {"Ca": {"Vzz_1e21_V_per_m2": -0.11, "asymmetry": 0.0, "isotope": "43Ca", "quadrupole_coupling_size_MHz": 0.105, "highest_NQR_line_MHz": 0.023}, "Pd": {"Vzz_1e21_V_per_m2": 1.62, "asymmetry": 0.0, "isotope": "105Pd", "quadrupole_coupling_size_MHz": 25.9, "highest_NQR_line_MHz": 7.78}, "Cu": {"Vzz_1e21_V_per_m2": 0.81, "asymmetry": 0.0, "Vzz_axis": "along c", "isotope": "63Cu", "quadrupole_coupling_size_MHz": 4.32, "highest_NQR_line_MHz": 2.16}, "Ge": {"Vzz_1e21_V_per_m2": 5.41, "asymmetry": 0.05, "isotope": "73Ge", "quadrupole_coupling_size_MHz": 25.7, "highest_NQR_line_MHz": 4.28}}}, "ground_state": {"method": "r²SCAN", "program": "our DFT code", "energy_above_hull_meV_per_atom": 13, "magnetic_order": "none"}, "notes_on_the_results": {"notes": ["By Löwdin's projections, Cu's d orbitals hold 9.71 electrons, and dxy + dx²−y² − (dxz + dyz)/2 − dz² is 0.00, with z along the axis of Vzz. These counts move charge from anions to cations, so they compare only between sites with like neighbours, and to about 0.03 electron. A positive imbalance makes Vzz more positive, but uneven p orbitals, which aren't counted, often outweigh it.", "At Ca, Pd and Ge, a coarser mesh of k-points may change the gradient by up to a quarter, or by 0.04 × 10²¹ V/m² where it is small."]}, "run_times": {"this_property": ["Our DFT code, r²SCAN single point with electric field gradients, 2 runs (5 atoms): 30 s (2,025 k-points) and 51 s (4,608 k-points) on 4 vCPUs (AMD EPYC).", "Our DFT code, r²SCAN single point (5 atoms, 972 k-points): 21 s on 4 vCPUs (AMD EPYC).", "Together these used 6.8 vCPU-minutes."]}}